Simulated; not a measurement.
{"formula": "Li3AlAs2", "space_group": "Ibam", "property": "orbital make-up of the electronic states", "method": {"name": "r²SCAN, with Löwdin's projections of the states", "program": "our DFT code", "known_error": "In our tests on 61 crystals, our DFT code and VASP agreed within 0.05 eV on a centre and 1 point on a share nine times in ten, but another choice of orbitals often changes a share by 10 to 60% of itself, and typically moves a centre by 0.1 eV, or by 0.3 for an early metal's d and 0.7 for a metal's p."}, "notes": ["Our DFT code projects the states on free atoms' orbitals, made orthogonal by Löwdin's method, and our own script averages over energy, so counts and shares are approximate.", "A shell's centre is the mean energy of the middle 80% of its filled states, over all its element's atoms, and its marks are the means around their 10% and 90% points. Its count includes its share of the bonds, so a formally empty shell has one too.", "Energies are from the valence-band top, and states are counted down to −17 eV. A shell may have gaps between its marks, so its centre is a mean and needn't be a level. Weight in a distant band can pull a mark far out, and the centre too.", "The shares of the highest filled and the lowest empty state are means over any states that are degenerate with them. Those within 0.3 eV can differ, since a flatter band nearby can outweigh that state.", "The remaining notes are on the crystal's structure and ground state.", "The gap in r²SCAN is typically 20 to 30% too narrow, by our tests."], "caution": "Some of these results are doubtful; see the notes after them.", "structure": {"cell": {"a": 5.624, "b": 12.885, "c": 5.904}, "sites": [["Li", "4a", 0, 0, 0.25], ["Li", "8j", 0.2454, 0.1813, 0], ["Al", "4b", 0.5, 0, 0.25], ["As", "8j", 0.2326, 0.3831, 0]], "relaxed_in": "r²SCAN", "starting_structure": "a calculated one, made by putting other elements into a structure from the Materials Project or the Crystallography Open Database and relaxing it with the learned potential PET-OMat"}, "values": {"filled_shells": {"Al 3p": {"electrons_per_atom": 2.0, "centre_eV": null, "lower_mark_eV": null, "upper_mark_eV": -1.6}, "As 4s": {"electrons_per_atom": 1.6, "centre_eV": -10.06, "lower_mark_eV": -11.4, "upper_mark_eV": -5.2}, "As 4p": {"electrons_per_atom": 4.4, "centre_eV": -2.02, "lower_mark_eV": -4.5, "upper_mark_eV": -0.5}}, "shares_within_0.3_eV_of_the_valence_band_top_percent": {"As 4p": 92, "Al 3p": 3, "the rest": 5}, "shares_within_0.3_eV_of_the_conduction_band_bottom_percent": {"Al 3p": 15, "As 4p": 15, "As 4s": 5, "the rest": 64}, "shares_of_the_highest_filled_state_percent": {"As 4p": 95, "Al 3p": 2, "the rest": 3}, "shares_of_the_lowest_empty_state_percent": {"As 4p": 25, "the rest": 75}}, "ground_state": {"method": "r²SCAN", "program": "our DFT code", "energy_above_hull_meV_per_atom": 0, "magnetic_order": "none"}, "notes_on_the_results": {"notes": ["Part of Al 3p lies far down, among the s bands, which pull its lower mark down to −10.5 eV, and can pull its centre too, which comes out at −5.09 eV, so neither is given as a value.", "The rest of the states lies in shells that aren't named, such as most elements' outer s, or in no orbital, as between the atoms. At the conduction-band bottom it is so large that the named shells are a poor description. Most metals' empty p shells aren't projected on, so their neighbours' counts and shares take in part of that weight."]}, "run_times": {"this_property": ["Our DFT code, r²SCAN single point with density of states (12 atoms, 5×5×5 k-mesh, 11×11×11 k-mesh for the density of states): 26 s on 16 vCPUs (Intel Xeon)."]}}